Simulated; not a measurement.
{"formula": "Ca4SiN4", "space_group": "P2_1/c", "property": "point defect", "of": {"defect": "interstitial Si"}, "method": {"name": "HSE06 supercell at one k-point, with the atoms held where r²SCAN left them after a search in PBEsol, and corrected for its size", "program": "VASP 6.6.1, with our DFT code for the band gap and the permittivities, and pydefect 0.10.1 for the correction"}, "notes": ["Charges from +4 to −2 were calculated, in a supercell of 72 atoms whose images lie 10.9 Å apart. There, at one mean-value k-point, away from Γ, VASP relaxed 28 defect structures with PBEsol, and then, with r²SCAN, the best at each charge that the defect held. A relaxation stops, often at its first step in the second functional, once it is predicted to gain under 4 meV more in the first or 8 meV in the second, and that gain is counted. One that runs out of steps may have up to 50 meV left. The size correction (after Kumagai and Oba) uses a static permittivity of 13.2 to 17.7 by axis.", "Each charge's spin was chosen at a k-point that splits degenerate levels, and in PBEsol unless another came close there, so a higher one may be the true one. Only its likeliest places were calculated, so a lower one may have been missed. Only the nearest neighbours are listed, so longer bonds may be left out.", "The remaining notes are on the crystal's structure and ground state.", "The gap in r²SCAN is typically 20 to 30% too narrow, by our tests."], "caution": "Some of these results are doubtful; see the notes after them.", "values": {"host_band_gap_eV": 2.46, "stable_charges": [4, 3, 2, 1, -1, -2], "further_charges_may_be_stable": true, "transition_levels": [{"charges": "+4/+3", "above_valence_band_eV": 0.34, "below_conduction_band_eV": 2.13}, {"charges": "+3/+2", "above_valence_band_eV": 1.4, "below_conduction_band_eV": 1.06}, {"charges": "+2/+1", "above_valence_band_eV": 1.41, "below_conduction_band_eV": 1.06}, {"charges": "+1/-1", "above_valence_band_eV": 1.92, "below_conduction_band_eV": 0.54}, {"charges": "-1/-2", "above_valence_band_eV": 2.46, "below_conduction_band_eV": 0.0}]}, "structure": {"cell": {"a": 9.138, "b": 5.958, "c": 10.952, "beta": 116.29}, "sites": [["Ca", "4e", 0.0459, 0.0805, 0.3787], ["Ca", "4e", 0.149, 0.0776, 0.154], ["Ca", "4e", 0.3548, 0.6514, 0.2317], ["Ca", "4e", 0.4194, 0.244, 0.4563], ["Si", "4e", 0.233, 0.6464, 0.4516], ["N", "4e", 0.0941, 0.7458, 0.5114], ["N", "4e", 0.1626, 0.0684, 0.8256], ["N", "4e", 0.3001, 0.621, 0.8885], ["N", "4e", 0.3984, 0.5306, 0.6047]], "relaxed_in": "r²SCAN", "starting_structure": "a measured one from the Crystallography Open Database"}, "ground_state": {"method": "r²SCAN", "program": "our DFT code", "energy_above_hull_meV_per_atom": 0, "magnetic_order": "none"}, "notes_on_the_results": {"notes": ["VASP then ran HSE06 on seven of the defect's structures and on the perfect cell, with the atoms held. Those are the states that were stable in r²SCAN or might become so, and the hybrid hasn't tested any other charge. The valence-band top is the perfect cell's highest level, moved by r²SCAN's step from its k-point to the true top, and the gap of 2.5 eV is HSE06's by our DFT code.", "As the Fermi level rises through the gap, the defect's charge goes from +4 to +3, then +2, then +1, then −1, then −2. (+4/+3) lies 0.34 eV above the valence-band top and 2.13 eV below the conduction-band bottom. (+3/+2) lies 1.40 eV above the valence-band top and 1.06 eV below the conduction-band bottom. (+2/+1) lies 1.41 eV above the valence-band top and 1.06 eV below the conduction-band bottom. (+1/−1) lies 1.92 eV above the valence-band top and 0.54 eV below the conduction-band bottom. It takes more than one electron at once, but there the charge 0 lies 0.08 eV higher, so near that a negative U isn't shown. (−1/−2) lies 2.46 eV above the valence-band top and 0.00 eV below the conduction-band bottom.", "Counting from the valence-band top, the study from r²SCAN's energies, in the same gap, has (+4/+3) at 0.37 eV; (+3/+2) at 1.35 eV; (+2/+1) at 1.43 eV; (+1/−1) at 1.82 eV.", "At a charge of +2, it has 2 N at 1.72 to 1.79 Å, and one Ca atom has moved 1.2 Å away from it. At a charge of +1, with one unpaired electron and 40% of the atoms' spin on one Si, it has 2 N at 1.76 to 1.87 Å, and one Ca atom has moved 1.0 Å away from it. At a charge of +3, with one unpaired electron and 72% of the atoms' spin on one Si, two N and one Ca, it has 3 N at 1.73 to 1.78 Å, and one Ca atom has moved 1.4 Å away from it. At a charge of +4, it has 3 N at 1.67 to 1.71 Å, and one Ca atom has moved 1.4 Å away from it. At a charge of −1, with one unpaired electron and 56% of the atoms' spin on one Si and one N, it has 1 N at 1.75 Å, and one N atom has moved 1.8 Å away from it.", "That near the conduction-band bottom, and at so high a charge, (−1/−2) may not lie in the gap at all, given the error of the correction for the cell's size.", "The charge +2 is stable by only 0.01 eV, which is within this method's error, so it may not be stable at all. In the study in r²SCAN, the last hole at a charge of +4 is bound hardly more deeply, if at all, than one that traps itself in the perfect crystal, which gains 0.31 eV with its self-interaction avoided. So it may belong or pass to the host, and that charge may not be stable. HSE06 often makes so wide a gap too narrow, by a few tenths of an eV or, in the widest, by over 2 eV, so levels may lie further from one edge or both than is given, and one just inside the true gap may be missed.", "The remaining notes are on the crystal's structure and ground state.", "Learned potentials relaxed some other structures of this formula and put them higher, and DFT didn't calculate them, so one may still be lower."], "on_the_method": {"known_error": "This sort of defect wasn't checked systematically, but donors' levels deeper than 0.1 eV were 0.3 eV from measured ones on average, and anion vacancies' 0.5 eV."}}, "run_times": {"this_property": ["Our DFT code, r²SCAN single point (36 atoms, 24 k-points): 13 s on 4 vCPUs (Intel Xeon 6975P-C).", "Our DFT code, HSE06 single point (36 atoms, 24 k-points): 2.1 min on 32 vCPUs (AMD EPYC).", "Our DFT code, r²SCAN single point with band energies (36 atoms, 50 k-points, bands at 4 k-points): 9 s on 16 vCPUs (AMD EPYC).", "Our DFT code, r²SCAN DFPT Γ-point phonons, permittivity and Born charges with their ground state (36 atoms, 36 k-points, further k-points of its own for the field's response): 1.9 min on 16 vCPUs (AMD EPYC).", "pydefect, finite-size charge corrections, 33 runs: 2 to 3 s each on 4 vCPUs, summing to 70 s.", "Its runs, timed or not, include those on the perfect crystal, and the semilocal search for the defect's structures."]}}